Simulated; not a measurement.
{"formula": "SrMnSbF", "space_group": "P4/nmm", "property": "electric field gradients and quadrupole couplings", "method": {"name": "r²SCAN", "program": "dft", "known_error": "In our tests on 74 crystals, none a known magnet or with a U, 83 quadrupole couplings lay typically 10% from the measured ones, but small ones can be far off, and in four salts with nearly degenerate d orbitals Fe's Mössbauer splittings were mostly 1.6 to 3 times too large."}, "notes": ["The gradients are for atoms at rest. Vzz is the tensor's principal value of largest size. A coupling is the size of eQVzz/h, for the isotope's tabulated quadrupole moment Q (Stone, IAEA, INDC(NDS)-0833, 2021).", "Spin–orbit coupling is left out, which can move the gradients at and beside Sb. In our tests it moved some heavy elements' by next to nothing, and Bi's in Bi₂Se₃ by over half.", "The gradients are those of the magnetic state, whose order, uneven filling of the orbitals or slight distortion can give a site a gradient or an asymmetry that the structure's symmetry forbids. Where it makes a site's atoms differ, the largest is given. An NQR line leaves out the hyperfine field of that order, which would split it.", "The remaining notes are on the crystal's structure and ground state.", "r²SCAN can choose the wrong magnetic order, or give one to a crystal that really has none."], "caution": "The crystal's structure or ground state is in some doubt; see the notes after the results.", "values": {"sites": {"Sr": {"Vzz_1e21_V_per_m2": 2.89, "asymmetry": 0.0, "isotope": "87Sr", "quadrupole_coupling_size_MHz": 21.3, "highest_NQR_line_MHz": 3.55}, "Mn": {"Vzz_1e21_V_per_m2": 0.98, "asymmetry": 0.0, "isotope": "55Mn", "quadrupole_coupling_size_MHz": 7.83, "highest_NQR_line_MHz": 2.35}, "Sb": {"Vzz_1e21_V_per_m2": -3.92, "asymmetry": 0.0, "Vzz_axis": "along c", "isotope": "121Sb", "quadrupole_coupling_size_MHz": 51.5, "highest_NQR_line_MHz": 15.5}, "F": {"Vzz_1e21_V_per_m2": -0.52, "asymmetry": 0.0}}}, "structure": {"origin_choice": 2, "cell": {"a": 4.321, "c": 9.477}, "sites": [["Sr", "2c", 0.25, 0.25, 0.3638], ["Mn", "2a", 0.75, 0.25, 0], ["Sb", "2c", 0.25, 0.25, 0.8222], ["F", "2b", 0.75, 0.25, 0.5]], "relaxed_in": "r²SCAN", "starting_structure": "a calculated one from the Materials Project"}, "ground_state": {"method": "r²SCAN", "program": "dft", "energy_above_hull_meV_per_atom": 0, "magnetic_order": "antiferromagnetic"}, "notes_on_the_results": {"notes": ["By Löwdin's projections, Sb's p orbital along the axis of Vzz holds 1.45 electrons, and the two across it 1.41 each on average. These counts move charge from anions to cations, so they compare only between sites with like neighbours, and to about 0.03 electron. So small an imbalance says little about the gradient.", "The remaining notes are on the crystal's structure and ground state.", "Without a U, the gap in r²SCAN of a compound with moments on an open d shell can be several times too narrow."]}, "run_times": {"this_property": ["r²SCAN single point with electric field gradients (8 atoms, 216 k-points, spin-polarised): 36 s on 4 vCPUs (Intel Xeon).", "r²SCAN single point (8 atoms, 216 k-points, spin-polarised): 24 s on 4 vCPUs (AMD EPYC).", "Together these used 4.0 vCPU-minutes."]}}